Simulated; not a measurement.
{"formula": "CuTaF6", "space_group": "I4/m", "property": "effective masses", "method": {"name": "r²SCAN without spin–orbit coupling or phonons, as the bare bands' conductivity masses, averaged over each edge's carriers at 300 K", "program": "The DFT code and BoltzTraP2 26.3.1"}, "notes": ["A carrier's mass is the harmonic mean over directions.", "The distance to the next band is the least at one k-point, among the states within 0.1 eV of the edge.", "Spin–orbit coupling on its heavy atoms can change the masses markedly.", "Coordinates of k are in the reciprocal axes of the conventional cell.", "The remaining notes are on the crystal's structure and ground state.", "r²SCAN puts Cu's and Ag's filled d levels too high, so such a compound's gap is typically 1 to 2 eV too narrow, and can close.", "With spin–orbit coupling a gap in r²SCAN is usually too narrow, so it needn't be nearer the real one than the gap without."], "caution": "Some of these results are doubtful; see the notes after them.", "structure": {"cell": {"a": 5.615, "c": 8.192}, "sites": [["Cu", "2a", 0, 0, 0], ["Ta", "2b", 0, 0, 0.5], ["F", "4e", 0, 0, 0.2666], ["F", "8h", 0.2072, 0.3252, 0]], "relaxed_in": "r²SCAN", "starting_structure": "a calculated one, made by putting other elements into a structure from the Materials Project or the Crystallography Open Database and relaxing it with the learned potential PET-OMat"}, "values": {"electron_mass_mₑ": 20, "electron_masses_by_direction_mₑ": {"in the ab plane": 17, "along c": 34}, "electron_density_of_states_mass_mₑ": 35, "effective_density_of_conduction_states_at_300_K_per_cm3": 5.1e+21, "conduction_bottom_at": "zone-boundary point k = (0.5, 0, 0.5)", "distance_to_the_next_conduction_band_eV": 0.0, "hole_mass_mₑ": 6.6, "hole_masses_by_direction_mₑ": {"in the ab plane": 5.7, "along c": 9.2}, "hole_density_of_states_mass_mₑ": 24, "effective_density_of_valence_states_at_300_K_per_cm3": 2.9e+21, "valence_top_at": "zone-boundary point k = (0.5, 0, 0.5)", "distance_to_the_next_valence_band_eV": 0.0}, "ground_state": {"method": "r²SCAN", "program": "dft", "energy_above_hull_meV_per_atom": 67, "magnetic_order": "none"}, "notes_on_the_results": {"notes": ["The valence band comes within 0.02 eV of its top at the zone-boundary point k = (0.5, 0, 0.5) too.", "The gap of these bands, 1.33 eV, is well under HSE06's with spin–orbit coupling, 2.70, so their edges may be other states than the real ones, or have other shapes.", "The remaining notes are on the crystal's structure and ground state.", "The crystal's relaxation began in space group C2/m with 8 atoms in the primitive cell, and ended within 0.03 Å of the higher symmetry of space group I4/m."], "on_the_method": {"known_error": "We have no test on bands as narrow as its electrons' and holes', whose masses depend strongly on the functional, and whose real carriers often hop as small polarons."}}, "run_times": {"this_property": ["r²SCAN single point with band energies (8 atoms, 4×4×4 k-mesh, bands at 130 k-points): 15 s on 4 vCPUs (AMD EPYC).", "r²SCAN single point with band energies, 4 runs (8 atoms, 4×4×4 k-mesh): from 6 s (bands at 320 k-points) to 8 s (bands at 294 k-points) on 16 vCPUs (AMD EPYC), summing to 28 s.", "BoltzTraP2, band interpolation and Boltzmann transport (8 atoms, 5 bands, 658 irreducible k-points): 10 s on 4 vCPUs (AMD EPYC).", "Together these used 9.1 vCPU-minutes."]}}